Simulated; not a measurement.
{"formula": "ScIBr", "space_group": "P2_1/m", "property": "band gap", "method": {"name": "HSE06, without phonons or spin–orbit coupling, but for the values that name the coupling", "program": "dft", "known_error": "We have no test on such magnets, and in our tests on 44 magnetic insulators of 3d metals HSE06 missed the measured gap by 0.7 eV on average."}, "notes": ["Whether the gap is direct is judged in the zone of the magnetic cell, which is twice as large as the crystal's primitive cell and folds its bands.", "That is with the moments along c, and is only an estimate, since a magnet's band edges may be other states in the two methods.", "The remaining notes are on the crystal's structure and ground state.", "r²SCAN+rVV10 can choose the wrong magnetic order, or give one to a crystal that really has none."], "values": {"band_gap_eV": 0.65, "gap_type": "direct", "least_direct_gap_eV": 0.65, "band_gap_with_spin_orbit_eV": 0.65, "sizes_of_the_largest_moments_within_atomic_spheres_μB": {"Sc": 0.56}}, "structure": {"cell": {"a": 6.606, "b": 3.873, "c": 7.318, "beta": 95.76}, "sites": [["Sc", "2e", 0.2122, 0.25, 0.002], ["I", "2e", 0.8752, 0.25, 0.7141], ["Br", "2e", 0.6084, 0.25, 0.1976]], "relaxed_in": "r²SCAN+rVV10", "starting_structure": "a calculated one from the Alexandria database"}, "ground_state": {"method": "r²SCAN+rVV10", "program": "dft", "energy_above_hull_meV_per_atom": 8, "band_gap_eV": 0.42, "band_gap_with_spin_orbit_eV": 0.42, "magnetic_order": "antiferromagnetic"}, "notes_on_the_results": {"notes": ["Spin–orbit coupling doesn't change the gap in r²SCAN+rVV10 on this structure, and so is taken not to change HSE06's.", "The coupling changes the ground state's gap by at most a third, and on average narrows its direct gaps by under a third of the least one, so the bands are taken not to be inverted by it."]}, "run_times": {"this_property": ["HSE06 single point with band energies (12 atoms, 24 k-points, bands at 10 k-points, spin-polarised): 43 s on 16 vCPUs (AMD EPYC)."]}}